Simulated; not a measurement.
{"formula": "La2Au4Ga3Ge", "space_group": "P-4m2", "property": "plasma frequency and Fermi velocity", "method": {"name": "r²SCAN", "program": "The DFT code and BoltzTraP2 26.3.1", "known_error": "In our tests on 28 metals, its plasma frequencies missed the measured ones by 13% in the median and were mostly too high, most of all in the magnets Fe and FeSn, at 1.7 and 2.6 times the measured."}, "notes": ["BoltzTraP2 interpolated the bands from 654 irreducible k-points. The sums over the Fermi surface are at 300 K, without spin–orbit coupling. The plasma frequency is Drude's, unscreened. All electrons are taken to have one mean free path λ, which isn't calculated. Correlations that make electrons heavier are left out."], "values": {"plasma_frequency_eV": 4.66, "rms_fermi_velocity_1e5_m_per_s": 6.19, "resistivity_times_mean_free_path_1e-16_ohm_m2": 14.7, "lowest_plasma_frequency_eV": 3.44, "highest_plasma_frequency_eV": 5.17, "resistivity_times_mean_free_path_along_best_axis_1e-16_ohm_m2": 12.3, "resistivity_times_mean_free_path_along_worst_axis_1e-16_ohm_m2": 24.2}, "structure": {"cell": {"a": 4.487, "c": 10.383}, "sites": [["La", "2g", 0, 0.5, 0.251], ["Au", "1a", 0, 0, 0], ["Au", "1b", 0.5, 0.5, 0], ["Au", "2g", 0, 0.5, 0.6282], ["Ga", "1c", 0.5, 0.5, 0.5], ["Ga", "2g", 0, 0.5, 0.8712], ["Ge", "1d", 0, 0, 0.5]], "relaxed_in": "r²SCAN", "starting_structure": "a calculated one from the Alexandria database"}, "ground_state": {"method": "r²SCAN", "program": "dft", "energy_above_hull_meV_per_atom": 23, "magnetic_order": "none"}, "notes_on_the_results": {"notes": ["The plasma frequency is 5.17 eV in the ab plane and 3.44 along c, with a root mean square of 4.66. On their own k-mesh, these sums have 0.45 states per eV and atom at the Fermi level.", "The resistivity times λ is 12.3 × 10⁻¹⁶ Ω m² in the ab plane and 24.2 along c, with a harmonic mean of 14.7."]}, "run_times": {"this_property": ["r²SCAN single point with band energies (10 atoms, 216 k-points, bands at 50 k-points): 28 s on 4 vCPUs (AMD EPYC).", "r²SCAN single point with band energies, 6 runs (10 atoms, 216 k-points): from 13 s (bands at 105 k-points) to 39 s (bands at 654 k-points) on 16 vCPUs (AMD EPYC), summing to 3.0 min.", "BoltzTraP2, band interpolation and Boltzmann transport, 4 runs (10 atoms, 6 bands): from 4 s (50 irreducible k-points) to 8 s (654 irreducible k-points) on 4 vCPUs (AMD EPYC), summing to 23 s.", "Together these used 51 vCPU-minutes."]}}